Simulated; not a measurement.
{"fragment": "CH2CCH2", "formula": "C3H4", "face": "ε-TaN(10-11)", "about": "Part of a network of reactions for the thermal atomic layer deposition of TaN on itself. The slab was cut from the crystal at rev-vdW-DF2's lattice (a = 5.210, c = 2.913 Å), and is 9.2 Å thick, with its lowest 58% of atoms held and N outermost. In rev-vdW-DF2 it had the lowest surface energy of 12 endings with the film's own formula, of 4 low-index faces that aren't polar, each in its smallest cell. In rev-vdW-DF2's tests of this slab with Cl, CO and an adatom, a finer k-mesh than the energies' moved an energy of adsorption by up to 0.02 eV (0.7%), a wider cell (where the site was the same) by 0.006 eV (0.3%), and more held layers by 0.03 eV (1.1%), where the percentages are of those energies' mean size. Vibrations are taken on a rigid slab, so by the reduced mass the stretch of a bond to one of its N, other than H's, can be a quarter or more too low. The film is taken to be this form of the crystal, though it may grow in another, or be amorphous.", "method": "Plane-wave PAW DFT. rev-vdW-DF2 made the structures and vibrations, from starts that learned potentials proposed, and r²SCAN+rVV10, optB88-vdW and RPBE are single points on those structures. optB88-vdW is close kin to rev-vdW-DF2, so their agreement shows little, and RPBE has no dispersion, so it binds large fragments too weakly. A star marks what is adsorbed. Each fragment is alone in its cell on a clean face, where a film that grows is crowded and rough. Energies are electronic, with no zero-point energy unless they say so. The slab is Ta48N48, with its lowest 56 atoms held, in a cell of 1.12 nm² by 25 Å, with a dipole correction. Its k-mesh is 2×2 shifted for structures and 3×3 shifted for energies, which are extrapolated from a Gaussian smearing of 0.2 eV. Each energy had a search for lower electronic states. rev-vdW-DF2's also tested for a magnet, and the other methods have spin only where it found one. Free molecules and solids were relaxed in rev-vdW-DF2 too, in cells and meshes of their own, and each method has one cutoff for them and the slab. Atoms count as bonded within 1.22 times the sum of their covalent radii plus 0.1 Å, and hollows of different stacking aren't told apart. Wavenumbers are with the slab held still, so by the reduced mass the stretch of a bond to one of its atoms is too low, by up to about half where that atom is much the lighter.", "search": "The learned potential PET-MAD relaxed 112 starts, which were made by docking it at random sites. It then tried 64 changes to the lowest. Another learned potential relaxed 144 more starts. DFT relaxed 2 of the proposed structures.", "known_errors": ["Against 9 binding energies of H, O and small molecules on Ru, Rh and Ir, derived from measurements, the mean absolute error was 0.33 eV (29% of the mean size) in rev-vdW-DF2, 0.49 (43%) in r²SCAN+rVV10, 0.33 (29%) in optB88-vdW and 0.29 (25%) in RPBE. In rev-vdW-DF2, all of them were too strong. RPBE's error is mostly that of NH₃ and two alkanes, which it binds too weakly or not at all. In rev-vdW-DF2, 7 differences between them of over 0.2 eV (0.61 on average) were 25% off, and 100% had the right sign. So rev-vdW-DF2 missed our pass mark (0.2 eV and 25%, with differences under 50% off and 85% right in sign). Trends between faces are barely tested. No measured case had a halogen, a precursor or a large ligand, or was on Mo or a compound.", "A random 75 early fragments were searched again, about three times as hard and from another seed. In rev-vdW-DF2 that found a state over 0.1 eV lower (3% of a mean formation energy) in 6 of them, by at most 0.8 eV. The larger ones among them had had about 50 to 65 starts on PET-MAD, where later ones have 112."], "first_starts_that_became_something_else_on_PET-MAD": {"CH2CCH* + H*": 2, "cyclo[CCH2CH2]*": 1}, "adsorption_energy_eV": {"reaction": "CH2CCH2(g) → CH2CCH2*", "rev-vdW-DF2": -3.44, "r²SCAN+rVV10": -3.84, "optB88-vdW": -3.39, "RPBE": -2.33, "range": "1.51 eV, 46% of their mean size (0.45 eV without RPBE)", "signs": "agree"}, "formation_energy_eV": {"reaction": "3 CH4(g) → CH2CCH2* + 4 H2(g)", "rev-vdW-DF2": 1.26, "r²SCAN+rVV10": 1.36, "optB88-vdW": 1.25, "RPBE": 2.52, "range": "1.27 eV, 79% of their mean size (0.11 eV without RPBE)", "signs": "agree"}, "desorption": {"about": "Whole, by detailed balance with an ideal gas, assuming that every collision sticks with no barrier, on 15 sites a nm². It may react sooner. The adsorbate's atoms vibrate harmonically on a rigid slab, with imaginary modes and those under 50 cm⁻¹ raised to that, which understates the entropy of what is loosely bound.", "°C": [200, 300, 400], "rev-vdW-DF2_zero_point_change_on_adsorbing_eV": 0.04, "free_energy_of_adsorption_at_10_Pa_eV": {"rev-vdW-DF2": [-2.09, -1.8, -1.52], "r²SCAN+rVV10": [-2.49, -2.2, -1.92], "optB88-vdW": [-2.04, -1.76, -1.48], "RPBE": [-0.97, -0.69, -0.41]}, "log10_rate_constant_per_s": {"rev-vdW-DF2": [-18.1, -11.8, -7.4], "r²SCAN+rVV10": [-22.4, -15.3, -10.4], "optB88-vdW": [-17.6, -11.4, -7.0], "RPBE": [-6.2, -2.0, 1.0], "range": [16.2, 13.3, 11.4], "range_without_RPBE": [4.8, 3.9, 3.4]}}, "in_rev-vdW-DF2": {"bonded": "C to 1 Ta; C to 3 Ta; C to 2 Ta; H to 1 Ta", "bonds_to_the_slab_Å": {"C1–Ta(s)": [2.26], "C4–Ta(s)": [2.19, 2.54, 2.66], "C5–Ta(s)": [2.35, 2.37], "H6–Ta(s)": [2.13]}, "own_bonds_Å": {"C1–H2": 1.1, "C1–H3": 1.1, "C1–C4": 1.47, "C4–C5": 1.49, "C5–H6": 1.14, "C5–H7": 1.1}, "bader_charge_e": -1.35, "bader_charges_e": {"C1": -0.33, "H2": 0.01, "H3": 0.02, "C4": -0.58, "C5": -0.47, "H6": -0.05, "H7": 0.05}, "work_function_eV": {"clean": 4.28, "with_it": 4.27}, "d_band_centre_of_the_bonded_atoms_when_clean_eV": 0.9, "largest_move_of_a_slab_atom_Å": 0.14, "wavenumbers_cm-1": "214 250 291 325 430 489 546 642 654 824 902 923 1025 1131 1149 1392 1397 2496 2927 2960 3028", "poses_and_their_eV_above_it_on_the_structures_mesh": [["C to 1 Ta; C to 3 Ta; C to 2 Ta; H to 1 Ta", 0.0], ["C to 1 Ta; C to 2 Ta (×2); H to 1 Ta", 0.42]], "structure_Å": "C1 0.00 0.00 1.48; H2 0.73 -0.04 2.31; H3 -0.99 -0.37 1.78; C4 0.01 1.21 0.66; C5 1.03 2.28 0.86; H6 0.60 3.20 1.38; H7 1.87 2.03 1.53; Ta(s) 0.61 -1.00 -0.45; Ta(s) 1.88 1.50 -1.21; Ta(s) -1.57 1.48 -0.83; Ta(s) 0.61 4.13 -0.54"}, "run_times": ["a search for a fragment's poses with the learned potential PET-MAD (103 atoms): 626 s on 16 vCPUs (Intel Xeon).", "relaxations with a learned potential, and not DFT (103 atoms): 15 s on one shared H100.", "rev-vdW-DF2 relaxation of a slab, 3 runs (96 to 103 atoms): 72 to 215 s each on 16 vCPUs (AMD EPYC, Intel Xeon).", "rev-vdW-DF2 single point on a slab, with a search for lower electronic states, 3 runs (96 to 103 atoms): 51 to 1,247 s each on 16 vCPUs (Intel Xeon).", "r²SCAN+rVV10 single point on a slab, with a search for lower electronic states, 2 runs (96 to 103 atoms): 278 to 514 s each on 16 vCPUs (AMD EPYC, Intel Xeon).", "optB88-vdW single point on a slab, with a search for lower electronic states, 2 runs (96 to 103 atoms): 78 to 185 s each on 16 vCPUs (AMD EPYC, Intel Xeon).", "RPBE single point on a slab, with a search for lower electronic states, 2 runs (96 to 103 atoms): 153 to 276 s each on 16 vCPUs (Intel Xeon).", "rev-vdW-DF2 force constants of an adsorbate by finite differences in the DFT code, 2 runs (103 atoms): 523 to 605 s each on 16 vCPUs (AMD EPYC)."]}